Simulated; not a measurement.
{"title": "Ti dissolved in Cu", "series": ["Guests in Cu, on the host's site", "Ti in elemental metals, on the host's site"], "method": "Plane-wave PAW DFT in our DFT code, in a neutral periodic cell of the ideal crystal, of fixed size, at 0 K, with no zero-point energy or spin–orbit coupling. The learned potential PET-MAD-S 1.6 proposed starting structures, and gives none of the values. r²SCAN relaxed them with quicker settings: a 2×2×2 k-mesh, a smearing of 0.2 eV, coarser grids, larger cores for a host's late metals, and plane waves that fade out around 390 eV. r²SCAN's energies are single points at those structures, on a 6×6×6 mesh (interpolated from a coarser one) with that cutoff at 450 eV and a search for lower electronic and magnetic states, and are extrapolated from a smearing of 0.1 eV to none. PBEsol, RPBE and optB86b-vdW gave single points on the coarse mesh, with spin only where r²SCAN has moments and with those structures stretched to each one's own lattice, and take r²SCAN's correction for the mesh.", "definitions": "A solution energy is that of putting one guest atom in the crystal, and is positive where that costs energy. The guest comes from hexagonal close-packed Ti. A removed host atom joins the host. A relaxation volume is by how much the defect would swell a free crystal, from the cell's pressure. The strain energy is roughly what that swelling would take off the solution energy, and hasn't been taken off. A route's highest saddle includes the making of any vacancy, and so is its activation energy in equilibrium, along its easiest direction. Routes and sites that aren't listed aren't compared, and may be lower.", "known_errors": "These solution energies haven't been checked against measurements. In metals, solutes' activation energies by vacancies were on average 6% off the measured ones, and their differences 74%. That misses our mark for the differences. In tests, a final mesh 1.6 times as dense moved 9 solution energies by 0.03 eV on average (0.9% of their size, and 0.06 eV at most). Cells of twice the size moved 15 solution energies by 0.05 eV on average (1.4% of their size, and 0.19 eV at most). VASP in our DFT code's place moved 9 solution energies by 0.01 eV on average (0.3% of their size, and 0.03 eV at most).", "host": {"name": "Cu", "structure": "face-centred cubic", "space_group": "Fm-3m (225)", "r²SCAN lattice constants, Å": [3.576, 3.576, 3.576], "r²SCAN bulk modulus, GPa": 162, "supercell": "108 sites, at least 10.73 Å from their images"}, "sites": {"on the Cu site": {"solution energy, eV": {"r²SCAN": 0.16, "PBEsol": 0.15, "RPBE": 0.21, "optB86b-vdW": 0.13}, "agreement": "r²SCAN, PBEsol, RPBE and optB86b-vdW put it from 0.13 to 0.21 eV, a spread of 50% of r²SCAN's value.", "in r²SCAN": {"guest's nearest atoms' distances, Å": {"Cu": [2.57, 2.57, 2.57, 2.57, 2.57, 2.57, 2.57, 2.57, 2.57, 2.57, 2.57, 2.57]}, "guest's Bader charge, e": 1.41, "guest's Bader volume, Å³": 9.5, "guest's moment, μB": 0.0, "relaxation volume, Å³": 5.2, "those distances in the perfect crystal, Å": {"Cu": [2.53, 2.53, 2.53, 2.53, 2.53, 2.53, 2.53, 2.53, 2.53, 2.53, 2.53, 2.53]}, "guest's distance from the site, Å": 0.0, "largest move of a host atom, Å": 0.04, "strain energy of the fixed cell, eV": 0.01, "atoms around the guest (x y z from it, Å)": "Cu 1.82 -1.82 0.00; Cu 1.82 0.00 -1.82; Cu -1.82 -1.82 0.00; Cu -1.82 0.00 -1.82; Cu 0.00 -1.82 1.82; Cu 1.82 1.82 0.00; Cu -1.82 0.00 1.82; Cu -1.82 1.82 0.00; Cu 0.00 -1.82 -1.82; Cu 1.82 0.00 1.82; Cu 0.00 1.82 1.82; Cu 0.00 1.82 -1.82"}}}, "compared": {"each route's highest saddle over the guest on its lowest site, eV": {"by vacancies": {"r²SCAN": 1.85, "PBEsol": 1.94, "RPBE": 1.55, "optB86b-vdW": 1.77}}}, "run_times": ["r²SCAN relaxation of the perfect supercell, in our DFT code (108 atoms): 44 s on 16 vCPUs (AMD EPYC).", "r²SCAN single points at the full cutoff, on the fine mesh with a search for lower electronic states, and on the coarse mesh, in our DFT code, 2 runs (108 atoms): 1,082 to 1,486 s each on 16 vCPUs (AMD EPYC).", "single points in PBEsol, RPBE, optB86b-vdW, in our DFT code, 2 runs (108 atoms): 160 to 337 s each on 8 vCPUs (AMD EPYC).", "relaxations of a reference crystal or molecule in each functional, in our DFT code, 4 runs (1 to 2 atoms): 7 to 13 s each on 8 vCPUs (AMD EPYC).", "a search for single sites' forms with the learned potential PET-MAD-S 1.6, which only proposes structures (108 atoms): 88 s on 4 vCPUs (AMD EPYC).", "r²SCAN relaxations of one site, in our DFT code (108 atoms): 231 s on 8 vCPUs (AMD EPYC)."]}